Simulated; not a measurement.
{"formula": "CaBi2TiO6", "space_group": "R3", "property": "Bader charges", "method": {"name": "r²SCAN, with Bader's analysis of the density", "program": "our DFT code", "known_error": "In our tests on over 100 crystals, our DFT code's and VASP's mean charges of an element differed by 0.01 e in the median, and by about 0.3 e at most, in perchlorates, where our DFT code's match a calculation with all the electrons."}, "notes": ["A Bader charge is not an oxidation state: in a salt it's usually smaller, and in an alloy it also counts how the atoms share the space.", "Our own script averages the atoms' charges, and gives any maximum of the density on a bond between two like atoms of a non-metal or metalloid to those atoms.", "The values leave out spin–orbit coupling.", "The remaining notes are on the crystal's structure and ground state.", "With spin–orbit coupling a gap in r²SCAN is usually too narrow, so it needn't be nearer the real one than the gap without."], "structure": {"cell": {"a": 5.793, "c": 14.543}, "sites": [["Ca", "3a", 0, 0, 0], ["Bi", "3a", 0, 0, 0.2214], ["Bi", "3a", 0, 0, 0.7144], ["Ti", "3a", 0, 0, 0.5031], ["O", "9b", 0.031, 0.7545, 0.6047], ["O", "9b", 0.0951, 0.3396, 0.1125]], "relaxed_in": "r²SCAN", "starting_structure": "a calculated one from the Alexandria database"}, "values": {"mean_charges_e": {"Ca": 1.57, "Bi": 1.91, "Ti": 2.31, "O": -1.29}, "mean_basin_volumes_Å3": {"Ca": 11.3, "Bi": 19.2, "Ti": 7.2, "O": 14.0}}, "ground_state": {"method": "r²SCAN", "program": "our DFT code", "energy_above_hull_meV_per_atom": 64, "magnetic_order": "none"}, "notes_on_the_results": {"notes": ["The remaining notes are on the crystal's structure and ground state.", "Without spin–orbit coupling, a wide gap in r²SCAN of an oxide of Bi is typically within about 10% of the measured edge of absorption."]}, "run_times": {"this_property": ["Our DFT code, r²SCAN single point with Bader charges (10 atoms, 320 k-points): 14 s on 4 vCPUs (AMD EPYC)."]}}